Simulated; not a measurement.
{"material": "Pm-3m HoTl(111) on P6₃/mmc Tm(0001)", "family": "joints between two conductors", "design": {"substrate": "Tm", "film": "HoTl", "fit": 1}, "method": "One abrupt interface between two stoichiometric slabs in vacuum, at 0 K, with the film strained to the substrate. Indices are on the axes of each space group's standard setting. Each crystal was relaxed beforehand in r²SCAN+rVV10 in VASP. The learned potential PET-MAD ranked its faces and endings, and with D3 chose the arrangement, and but for magnetic metals and some other magnets set the film's thinning and inner displacements and each slab's far face, which DFT holds as they are. r²SCAN+rVV10 in our DFT code (PAW, 480 eV, dipole correction) relaxed up to 6 Å on each side of the interface, and the same atoms of each slab alone, for up to three pairs of endings. The values are those of the pair with the highest work of separation less the cost of its two cuts, which is the potential's less what the bare slabs gain in DFT.", "check_against_measurements": {"summary": "The works were compared with published values for 30 pairs. The 6 pairs of solid elements, whose values rest on estimated surface energies, were 0.27 J/m² off (root mean square), but the 24 of a metal on a carbide, nitride or boride, mostly measured as liquid drops and then raised by 28% (the median by which the solid metals' calculated surface energies exceed their liquids' measured surface tensions), were 1.3 J/m² too high on average, and their differences hardly beat predicting none (1.15 against 1.26 J/m²). The work functions of 41 faces, nearly all of elements, were 0.31 eV off, and 0.11 eV too low on average. Works between other compounds, and the distance, are unchecked. About a fifth of the library was added after this comparison: most of its magnets, ordered alloys and semimetals, every crystal of over 24 atoms, and those with Pr, Nd or a noble gas.", "properties": {"work of separation": {"bar": "missed, with an error in a change of 1.18 J/m², against a bar of 0.45 and 1.44 for predicting no change", "least_change_taken_as_resolved": "1.45 J/m²"}, "contact potential": {"bar": "missed, with an error in a change of 0.41 eV, against a bar of 0.30 and 0.82 for predicting no change", "least_change_taken_as_resolved": "0.45 eV"}}}, "known_limit": "Where our DFT code holds a lanthanide's 4f shell in the core, it uses pslibrary's PAW files with an added f projector. That projector was set by agreement with VASP, so a repeat in VASP isn't wholly independent.", "warnings": ["The 4f electrons of Ho and Tm are held in the core, as for a trivalent atom, by pslibrary's PAW files with an added f projector that was set by agreement with VASP.", "Nothing tests how far the two crystals would react in time, or whether this interface could be grown. Other faces, endings or oxygen contents can give very different values."], "substrate": {"formula": "Tm", "space_group": "P6_3/mmc", "lattice_lengths_A": [3.548, 3.548, 5.491], "face": "(0001)", "cells_in_the_ending": 1, "outer_planes_before_relaxing": "Tm, Tm at 2.7 Å", "bare_work_function_eV": 3.42}, "film": {"formula": "HoTl", "space_group": "Pm-3m", "lattice_lengths_A": [3.731, 3.731, 3.731], "face": "(111)", "cells_in_the_ending": 1, "outer_planes_before_relaxing": "Tl, Ho at 1.1 Å, Tl at 2.2 Å", "on_the_relaxed_bare_face": "each element's outermost atom lies at a depth of 0.0 Å for Tl and 1.1 Å for Ho", "note": "The lattice lengths are the unstrained crystal's, and the bare levels the strained film's.", "bare_work_function_eV": 4.16}, "fit": "4 cells of HoTl(111) on 9 of Tm(0001), with [1-10] along [11-20], in 98.1 Å² and 93 atoms; the film is strained by +0.9% and +0.9% in the plane and −0.4% along its normal", "values": {"work_of_separation_J_per_m2": 2.19, "shortest_distance_across_A": 2.94, "contact_potential_eV": 0.74}, "standard_errors": {}, "definitions": {"work_of_separation_J_per_m2": "The energy to part the interface into two relaxed slabs, with the film still strained.", "shortest_distance_across_A": "The shortest distance between an atom of the substrate and one of the film.", "contact_potential_eV": "The film's work function less the substrate's, on the bare faces that join."}, "search": ["the learned potential PET-MAD, with D3's dispersion, relaxed 32 placings of 2 pairs of endings, and has a work of separation of 2.14 J/m² for this one", "Tm ends, before relaxing and in one cell of its face, in Tm, Tm at 2.7 Å", "HoTl ends, before relaxing and in one cell of its face, in Tl, Ho at 1.1 Å, Tl at 2.2 Å", "the potential has no spin, and was given Y in place of Tm and Y in place of Ho"], "other_endings": ["in the same DFT with HoTl ending in Ho, Tl at 1.1 Å, Ho at 2.2 Å, which ranks 0.20 J/m² behind: contact potential −0.42 eV and work of separation 2.00 J/m², with a bare work function of 3.00 eV for HoTl and Tl–Tm nearest across (its joined cell's furthest atom, of Tl, moved 1.15 Å)"], "bonding": "shortest distance across 2.94 Å (Tl–Tm, the film's atom first); contacts within 1.17 times their covalent radii and 0.7 Å of both atoms' shortest: Tl–Tm 12.2 per nm² at 2.94–3.40 Å, Ho–Tm 3.1 per nm² at 3.54–3.55 Å", "structure": {"cell_A": [[10.644, 0.0, 0.0], [-5.322, 9.218, 0.0], [0.0, 0.0, 38.4]], "symbols": "Tm Tm Tm Tm Tm Tm Tm Tm Tm Tm Tm Tm Tm Tm Tm Tm Tm Tm Tm Tm Tm Tm Tm Tm Tm Tm Tm Tm Tm Tm Tm Tm Tm Tm Tm Tm Tm Tm Tm Tm Tm Tm Tm Tm Tm Ho Tl Ho Tl Ho Tl Ho Tl Ho Tl Ho Tl Ho Tl Ho Tl Ho Tl Ho Tl Ho Tl Ho Tl Ho Tl Ho Tl Ho Tl Ho Tl Ho Tl Ho Tl Ho Tl Ho Tl Ho Tl Ho Tl Ho Tl Ho Tl", "substrate_atoms": 45, "positions_from_the_learned_potential_A": [[1.77, 1.01, 6.51], [0.0, 2.05, 9.3], [1.77, 1.02, 12.2], [0.0, 2.05, 15.19], [1.9, 0.95, 17.94], [0.0, 4.08, 6.51], [-1.77, 5.12, 9.3], [0.0, 4.1, 12.2], [-1.74, 5.2, 15.09], [-0.01, 4.23, 17.96], [-1.77, 7.16, 6.51], [-3.55, 8.19, 9.3], [-1.77, 7.17, 12.2], [-3.46, 8.18, 15.09], [-2.35, 6.85, 18.98], [5.32, 1.01, 6.51], [3.55, 2.05, 9.3], [5.32, 1.02, 12.2], [3.6, 1.98, 15.08], [5.32, 1.67, 18.99], [3.55, 4.08, 6.51], [1.77, 5.12, 9.3], [3.55, 4.1, 12.2], [1.73, 5.2, 15.09], [3.6, 4.13, 17.6], [1.77, 7.16, 6.51], [0.0, 8.19, 9.3], [1.77, 7.17, 12.2], [-0.01, 8.2, 16.38], [2.32, 6.85, 18.98], [8.87, 1.01, 6.51], [7.1, 2.05, 9.3], [8.87, 1.02, 12.2], [7.05, 1.98, 15.09], [8.75, 0.96, 17.95], [7.1, 4.08, 6.51], [5.32, 5.12, 9.3], [7.1, 4.1, 12.2], [5.32, 5.13, 14.8], [7.03, 4.13, 17.59], [5.32, 7.16, 6.51], [3.55, 8.19, 9.3], [5.32, 7.17, 12.2], [3.46, 8.19, 15.09], [5.31, 7.11, 17.6], [-0.01, 2.07, 31.89], [7.97, 0.53, 31.4], [-0.01, 8.21, 30.03], [-0.01, 2.06, 28.82], [7.97, 0.53, 27.85], [-0.02, 8.21, 26.71], [-0.02, 2.07, 25.63], [7.98, 0.54, 24.62], [-0.02, 8.21, 23.5], [-0.01, 2.06, 22.13], [7.92, 0.48, 21.43], [-0.01, 8.19, 20.26], [5.31, 2.07, 31.89], [2.65, 0.53, 31.4], [5.31, 8.21, 30.03], [5.31, 2.06, 28.82], [2.64, 0.53, 27.85], [5.3, 8.21, 26.71], [5.3, 2.07, 25.63], [2.64, 0.54, 24.62], [5.31, 8.25, 23.49], [5.32, 2.21, 22.36], [2.71, 0.5, 21.43], [5.32, 8.54, 20.24], [-2.67, 6.68, 31.89], [5.31, 5.14, 31.4], [2.65, 3.6, 30.03], [-2.68, 6.67, 28.82], [5.3, 5.14, 27.85], [2.64, 3.6, 26.71], [-2.68, 6.67, 25.63], [5.3, 5.14, 24.38], [2.61, 3.57, 23.48], [-2.81, 6.6, 22.36], [5.31, 5.13, 20.76], [2.35, 3.43, 20.24], [2.65, 6.68, 31.89], [-0.01, 5.14, 31.4], [7.97, 3.6, 30.03], [2.65, 6.67, 28.82], [-0.02, 5.14, 27.85], [7.97, 3.6, 26.71], [2.64, 6.67, 25.63], [-0.01, 5.12, 24.62], [8.0, 3.58, 23.48], [2.78, 6.59, 22.36], [-0.02, 5.19, 21.43], [8.27, 3.41, 20.24]], "relaxed_positions_A": [[1.77, 1.01, 6.51], [0.0, 2.05, 9.3], [1.77, 1.02, 12.2], [0.0, 2.05, 14.98], [1.82, 1.0, 17.63], [0.0, 4.08, 6.51], [-1.77, 5.12, 9.3], [0.0, 4.1, 12.2], [-1.75, 5.17, 14.94], [0.0, 4.14, 17.63], [-1.77, 7.16, 6.51], [-3.55, 8.19, 9.3], [-1.77, 7.17, 12.2], [-3.5, 8.18, 14.95], [-2.07, 6.99, 18.22], [5.32, 1.01, 6.51], [3.55, 2.05, 9.3], [5.32, 1.02, 12.2], [3.59, 2.01, 14.95], [5.33, 1.37, 18.21], [3.55, 4.08, 6.51], [1.77, 5.12, 9.3], [3.55, 4.1, 12.2], [1.75, 5.18, 14.94], [3.6, 4.13, 17.38], [1.77, 7.16, 6.51], [0.0, 8.19, 9.3], [1.77, 7.17, 12.2], [-0.0, 8.2, 15.34], [2.04, 7.01, 18.21], [8.87, 1.01, 6.51], [7.1, 2.05, 9.3], [8.87, 1.02, 12.2], [7.07, 2.01, 14.94], [8.84, 1.0, 17.63], [7.1, 4.08, 6.51], [5.32, 5.12, 9.3], [7.1, 4.1, 12.2], [5.32, 5.12, 14.69], [7.02, 4.14, 17.37], [5.32, 7.16, 6.51], [3.55, 8.19, 9.3], [5.32, 7.17, 12.2], [3.49, 8.18, 14.94], [5.32, 7.1, 17.38], [-0.02, 2.06, 31.5], [7.97, 0.53, 31.02], [-0.02, 8.21, 29.65], [-0.02, 2.06, 28.43], [7.96, 0.52, 27.46], [-0.02, 8.21, 26.32], [-0.02, 2.06, 25.25], [7.98, 0.54, 24.23], [-0.02, 8.2, 23.17], [-0.02, 2.06, 22.01], [7.93, 0.5, 21.02], [-0.02, 8.21, 20.09], [5.31, 2.06, 31.5], [2.65, 0.53, 31.02], [5.3, 8.21, 29.65], [5.3, 2.06, 28.43], [2.64, 0.52, 27.46], [5.3, 8.21, 26.32], [5.3, 2.06, 25.25], [2.62, 0.53, 24.24], [5.31, 8.18, 23.12], [5.31, 2.14, 21.98], [2.69, 0.5, 21.03], [5.32, 8.54, 19.96], [-2.68, 6.67, 31.5], [5.31, 5.14, 31.02], [2.64, 3.6, 29.65], [-2.68, 6.67, 28.43], [5.3, 5.13, 27.46], [2.64, 3.6, 26.32], [-2.68, 6.67, 25.25], [5.31, 5.13, 24.11], [2.67, 3.6, 23.12], [-2.74, 6.63, 21.98], [5.31, 5.13, 20.46], [2.36, 3.42, 19.96], [2.65, 6.67, 31.5], [-0.02, 5.14, 31.02], [7.96, 3.6, 29.65], [2.64, 6.67, 28.43], [-0.02, 5.13, 27.46], [7.96, 3.6, 26.32], [2.64, 6.67, 25.25], [-0.02, 5.11, 24.23], [7.94, 3.61, 23.11], [2.71, 6.63, 21.98], [-0.01, 5.17, 21.02], [8.27, 3.42, 19.93]], "largest_force_eV_per_A": 0.076}, "run_times": ["structure search with the learned potential PET-MAD and D3 (93 atoms): 212 s on 16 vCPUs (AMD EPYC).", "r²SCAN+rVV10 relaxation of a slab in our DFT code (93 atoms): 1,147 s on 16 vCPUs (Intel Xeon).", "r²SCAN+rVV10 single point of a slab in our DFT code, 5 runs (45 to 93 atoms): 49 to 368 s each on 16 vCPUs (AMD EPYC).", "r²SCAN+rVV10 relaxation of a slab in our DFT code, 4 runs (45 to 93 atoms): 67 to 480 s each on 16 vCPUs (AMD EPYC, Intel Xeon)."]}